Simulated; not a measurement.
{"series": "exchange with a surface group, as the site's atoms change (reaction: BH₃(g) + H* → BH₂* + H₂(g); crystal: Si; face: (001)-2×1; cover of the other sites: H)", "what_changes": "the site's atoms", "about": "These values are gathered from the members' own records, and the series may have further members that aren't given here. A pair of members is compared in the methods that have both. The methods disagree on it if two put it in opposite orders, each by more than any stated margin, and it's otherwise too close to tell if one is within that margin. Signs are counted likewise. A percentage is null where the mean size is within the margin. Agreement between methods doesn't show that they're right.", "quantities": [{"quantity": "the reaction energy, in eV", "methods_and_checks": ["Plane-wave PAW DFT on slabs in the DFT code, with no zero-point terms. A learned potential proposed the structures, r²SCAN+rVV10 converged them, and any other method is a single point on those. This sort of step hasn't been checked against measurements. Where 17 of our saddles' energies from the gas were set against experiments, mostly for small molecules on silicon and metals, r²SCAN+rVV10 was off by 0.38 eV on average (70% of their mean size), and too low in 16. On the same structures the error was 0.30 eV (55%) in rev-vdW-DF2, 0.28 eV (51%) in RPBE. RPBE has no dispersion term, so can put a state that dispersion binds, as it does a large adsorbed molecule, far too high. The methods' agreement is therefore also counted without it."], "members": [{"member": "at a surface Ge atom next to Ge", "r²SCAN+rVV10": -0.28, "HSE06-D3(BJ)": -0.28, "rev-vdW-DF2": -0.39, "RPBE": -0.16, "ωB97M-V": -0.03}, {"member": "at a surface Ge atom next to Si", "r²SCAN+rVV10": -0.14, "HSE06-D3(BJ)": -0.15, "rev-vdW-DF2": -0.22, "RPBE": 0.05, "ωB97M-V": 0.04}, {"member": "at a surface Si atom", "note": "Its own record lists a doubt.", "r²SCAN+rVV10": -0.14, "HSE06-D3(BJ)": -0.16, "rev-vdW-DF2": -0.24, "RPBE": 0.03, "ωB97M-V": 0.1}], "agreement": {"margin": 0.03, "all methods but RPBE": {"on_each_member's_sign": {"agree": 0, "disagree": 2, "too_close_to_tell": 1}, "on_each_pair's_order": {"agree": 2, "disagree": 0, "too_close_to_tell": 1}}, "all methods": {"on_each_member's_sign": {"agree": 0, "disagree": 2, "too_close_to_tell": 1}, "on_each_pair's_order": {"agree": 2, "disagree": 0, "too_close_to_tell": 1}}, "HSE06-D3(BJ) against r²SCAN+rVV10": {"on_each_member's_sign": {"agree": 3, "disagree": 0}, "on_each_pair's_order": {"agree": 2, "disagree": 0, "too_close_to_tell": 1}, "mean_difference": -0.01, "mean_absolute_difference_as_percent_of_the_mean_size": 5.4, "mean_absolute_difference_in_changes_between_members_as_percent_of_their_mean_size": 14.3}, "rev-vdW-DF2 against r²SCAN+rVV10": {"on_each_member's_sign": {"agree": 3, "disagree": 0}, "on_each_pair's_order": {"agree": 2, "disagree": 0, "too_close_to_tell": 1}, "mean_difference": -0.0967, "mean_absolute_difference_as_percent_of_the_mean_size": 51.8, "mean_absolute_difference_in_changes_between_members_as_percent_of_their_mean_size": 21.4}, "ωB97M-V against r²SCAN+rVV10": {"on_each_member's_sign": {"agree": 0, "disagree": 2, "too_close_to_tell": 1}, "on_each_pair's_order": {"agree": 2, "disagree": 0, "too_close_to_tell": 1}, "mean_difference": 0.223, "mean_absolute_difference_as_percent_of_the_mean_size": 119.6, "mean_absolute_difference_in_changes_between_members_as_percent_of_their_mean_size": 50.0}, "RPBE against r²SCAN+rVV10": {"on_each_member's_sign": {"agree": 1, "disagree": 1, "too_close_to_tell": 1}, "on_each_pair's_order": {"agree": 2, "disagree": 0, "too_close_to_tell": 1}, "mean_difference": 0.16, "mean_absolute_difference_as_percent_of_the_mean_size": 85.7, "mean_absolute_difference_in_changes_between_members_as_percent_of_their_mean_size": 50.0}}}]}